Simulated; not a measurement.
{"formula": "NiCo5O12", "space_group": "P-1", "property": "Bader charges", "method": {"name": "r²SCAN+U+rVV10 (U = 2.4 eV on Ni and 2.3 eV on Co), with Bader's analysis of the density", "program": "our DFT code", "known_error": "In our tests on over 100 crystals, our DFT code's and VASP's mean charges of an element differed by 0.01 e in the median, and by about 0.3 e at most, in perchlorates, where our DFT code's match a calculation with all the electrons."}, "notes": ["A Bader charge is not an oxidation state: in a salt it's usually smaller, and in an alloy it also counts how the atoms share the space.", "Our own script averages the atoms' charges, and gives any maximum of the density on a bond between two like atoms of a non-metal or metalloid to those atoms.", "The remaining notes are on the crystal's structure and ground state.", "The crystal's structure is within 0.1 Å of space group C2/m.", "In our tests on oxides, the gap in r²SCAN with a U missed measured ones by 0.5 eV on average, and was about as often too wide as too narrow.", "r²SCAN+U+rVV10 can choose the wrong magnetic order, or give one to a crystal that really has none.", "With a U, an order of the d orbitals can distort a crystal far more than it really does."], "values": {"mean_charges_e": {"Ni": 1.55, "Co": 1.69, "O": -0.83}, "mean_basin_volumes_Å3": {"Ni": 6.7, "Co": 6.7, "O": 11.4}}, "structure": {"cell": {"a": 4.837, "b": 4.837, "c": 8.832, "alpha": 79.57, "beta": 84.75, "gamma": 60.48}, "sites": [["Ni", "1a", 0, 0, 0], ["Co", "1g", 0, 0.5, 0.5], ["Co", "2i", 0.3335, 0.3335, 0], ["Co", "2i", 0.3333, 0.8334, 0.5], ["O", "2i", 0.0002, 0.8689, 0.3927], ["O", "2i", 0.0005, 0.7025, 0.8932], ["O", "2i", 0.3302, 0.6339, 0.1076], ["O", "2i", 0.3331, 0.0351, 0.8932], ["O", "2i", 0.333, 0.4645, 0.6074], ["O", "2i", 0.3336, 0.2022, 0.3926]], "relaxed_in": "r²SCAN+U+rVV10 (U = 2.4 eV on Ni and 2.3 eV on Co)", "starting_structure": "a calculated one from the Materials Project"}, "ground_state": {"method": "r²SCAN+U+rVV10", "program": "our DFT code", "energy_above_hull_meV_per_atom": 193, "magnetic_order": "antiferromagnetic"}, "notes_on_the_results": {"notes": ["The remaining notes are on the crystal's structure and ground state.", "The crystal's relaxation began in space group C2/m with 18 atoms in the primitive cell, and didn't keep that symmetry."]}, "run_times": {"this_property": ["Our DFT code, r²SCAN+U+rVV10 single point with Bader charges (36 atoms, 128 k-points, spin-polarised): 1.9 min on 16 vCPUs (AMD EPYC)."]}}